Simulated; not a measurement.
{"series": "A molecule breaks one of a surface atom's bonds (the etchant: F₂; the proton's relay: none; the surface: Si(100)-(2×1), with one Cl on each dimer atom; the site: 1; the atom's end groups at first: Cl; the kind of bond: one to the solid; the earlier steps' gas: Cl₂)", "what_changes": "the number of earlier steps on that atom", "about": "These values are gathered from the members' own records, and the series may have further members that aren't given here. A pair of members is compared in the methods that have both. The methods disagree on it if two put it in opposite orders, each by more than any stated margin, and it's otherwise too close to tell if one is within that margin. Signs are counted likewise. A percentage is null where the mean size is within the margin. Agreement between methods doesn't show that they're right.", "quantities": [{"quantity": "the reaction energy, in eV", "methods_and_checks": [{"for": ["1, (*Si)₂SiCl₂, bond to *Si (a back bond)"], "about": "Plane-wave PAW DFT on slabs in VASP 6.6.1, with no zero-point terms. A learned potential proposed the structures, r²SCAN+rVV10 converged them, and any other method is a single point on those. Where 17 saddles from the same search were set against experiments, mostly for small molecules on silicon and metals, r²SCAN+rVV10's energy from the gas was off by 0.38 eV on average (70% of their mean size), and too low in 16. Against seven measured activation energies of eliminations from silanes, halodisilanes and germanes in the gas, r²SCAN+rVV10 with zero-point terms was off by 0.18 eV on average (8%), and missed our mark on the changes between like reactions (0.28 eV off, or about 100% of their mean size). On those molecules ωB97M-V (7%) and CCSD(T) (5%) met our marks. The highest step of one atom's removal didn't predict the measured activation energies of eight whole etches of Si and SiO₂, and missed our mark. Three of those, all by halogens or their atoms, had a stage for which no path to a stable product was found, and the other five were off by 0.8 eV on average (about 80%). These checks, and any counts of repeated searches, are from calculations in our DFT code, another code. The quickest 26 of 28 steps that were searched afresh in both codes had the same sort of outcome, though in one a search found only a part of the path. Their r²SCAN+rVV10 barriers and other energies differed by a mean 0.018 eV (under 2%), and by at most 0.05 eV but for two reaction energies (0.13 and 0.28 eV), whose searches probably found different products. The other 2 weren't compared. RPBE has no dispersion term, so can put a state that dispersion binds, as it does a large adsorbed molecule, far too high. The methods' agreement is therefore also counted without it. A value “on a cluster” is a hybrid's on the slab, corrected to the named method on a cluster that is cut from it, and so isn't independent of that hybrid's."}, {"for": ["2, (*Si)SiCl₃, bond to *Si (a back bond)"], "about": "Plane-wave PAW DFT on slabs in VASP 6.6.1, with no zero-point terms. A learned potential proposed the structures, r²SCAN+rVV10 converged them, and any other method is a single point on those. Where 17 saddles from the same search were set against experiments, mostly for small molecules on silicon and metals, r²SCAN+rVV10's energy from the gas was off by 0.38 eV on average (70% of their mean size), and too low in 16. Against seven measured activation energies of eliminations from silanes, halodisilanes and germanes in the gas, r²SCAN+rVV10 with zero-point terms was off by 0.18 eV on average (8%), and missed our mark on the changes between like reactions (0.28 eV off, or about 100% of their mean size). On those molecules ωB97M-V (7%) and CCSD(T) (5%) met our marks. The highest step of one atom's removal didn't predict the measured activation energies of eight whole etches of Si and SiO₂, and missed our mark. Three of those, all by halogens or their atoms, had a stage for which no path to a stable product was found, and the other five were off by 0.8 eV on average (about 80%). These checks, and any counts of repeated searches, are from calculations in our DFT code, another code. The quickest 26 of 28 steps that were searched afresh in both codes had the same sort of outcome, though in one a search found only a part of the path. Their r²SCAN+rVV10 barriers and other energies differed by a mean 0.018 eV (under 2%), and by at most 0.05 eV but for two reaction energies (0.13 and 0.28 eV), whose searches probably found different products. The other 2 weren't compared. RPBE has no dispersion term, so can put a state that dispersion binds, as it does a large adsorbed molecule, far too high. The methods' agreement is therefore also counted without it."}], "members": [{"member": "1, (*Si)₂SiCl₂, bond to *Si (a back bond)", "note": "Its own record lists a doubt. Its layer is crowded, and the value includes that strain or its relief.", "r²SCAN+rVV10": -8.44, "CCSD(T) on a cluster": -8.4, "HSE06-D3(BJ)": -8.08, "rev-vdW-DF2": -7.84, "RPBE": -7.13, "ωB97M-V on a cluster": -8.5}, {"member": "2, (*Si)SiCl₃, bond to *Si (a back bond)", "note": "Its own record lists a doubt. A search for the etchant's first reaction there has a record of its own. Earlier steps left its group in a pit, and the value includes the relief of any strain there. Its layer is crowded, and the value includes that strain or its relief.", "r²SCAN+rVV10": -9.78, "HSE06-D3(BJ)": -9.3, "rev-vdW-DF2": -9.08, "RPBE": -10.56}], "agreement": {"margin": 0.03, "all methods but CCSD(T) on a cluster and RPBE and ωB97M-V on a cluster": {"on_each_member's_sign": {"agree": 2, "disagree": 0}, "on_each_pair's_order": {"agree": 1, "disagree": 0}}, "all methods": {"on_each_member's_sign": {"agree": 2, "disagree": 0}, "on_each_pair's_order": {"agree": 1, "disagree": 0}}, "HSE06-D3(BJ) against r²SCAN+rVV10": {"on_each_member's_sign": {"agree": 2, "disagree": 0}, "on_each_pair's_order": {"agree": 1, "disagree": 0}, "mean_difference": 0.42, "mean_absolute_difference_as_percent_of_the_mean_size": 4.6, "mean_absolute_difference_in_changes_between_members_as_percent_of_their_mean_size": 9.0}, "rev-vdW-DF2 against r²SCAN+rVV10": {"on_each_member's_sign": {"agree": 2, "disagree": 0}, "on_each_pair's_order": {"agree": 1, "disagree": 0}, "mean_difference": 0.65, "mean_absolute_difference_as_percent_of_the_mean_size": 7.1, "mean_absolute_difference_in_changes_between_members_as_percent_of_their_mean_size": 7.5}, "RPBE against r²SCAN+rVV10": {"on_each_member's_sign": {"agree": 2, "disagree": 0}, "on_each_pair's_order": {"agree": 1, "disagree": 0}, "mean_difference": 0.265, "mean_absolute_difference_as_percent_of_the_mean_size": 11.5, "mean_absolute_difference_in_changes_between_members_as_percent_of_their_mean_size": 156.0}}}]}